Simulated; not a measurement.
{"formula": "Ca2AgCoN2", "space_group": "Pmmm", "property": "magnetic ordering temperature, exchange couplings and magnons", "method": {"name": "r²SCAN linear response, with a classical Monte Carlo", "program": "The DFT code and UppASD 6.0.2", "known_error": "On insulators it came within a fifth of the measured ordering temperature for 10 of 16 in our first test, but within a quarter for only 3 of 11 in a second, where it gave 0.5 to 5 times the measured one."}, "notes": ["The spins are turned slightly, with all the electrons free to relax, and the energy is mapped on E = −Σ J e·e over pairs of unit vectors, so a positive J favours parallel spins.", "The response is on a k-mesh of 189 points, with 132 empty bands and a smearing of 0.05 eV.", "The Curie–Weiss temperature is much rougher than an ordering temperature, and can have the wrong sign where couplings compete.", "A coupling's neighbours are the number of such pairs that an atom of its first site has, on average.", "With the same couplings, quantum spins S would have mean-field and Curie–Weiss temperatures (S + 1)/S times as large as these classical ones.", "The remaining notes are on the crystal's structure and ground state.", "r²SCAN can choose the wrong magnetic order, or give one to a crystal that really has none."], "caution": "Some of these results are doubtful; see the notes after them.", "values": {"neel_temperature_K": null, "mean_field_temperature_K": 1310, "curie_weiss_temperature_K": -1030, "model_keeps_the_order": true, "magnon_bandwidth_meV": null, "mean_spins_with_what_they_induce_μB": {"Co": 1.34}, "chief_couplings": [{"pair": "Co–Co", "distance_Å": 3.51, "neighbours": 2, "spins": "opposed", "J_meV": -150.7}, {"pair": "Co–Co", "distance_Å": 4.11, "neighbours": 2, "spins": "opposed", "J_meV": -0.36}, {"pair": "Co–Co", "distance_Å": 5.41, "neighbours": 4, "spins": "parallel", "J_meV": 3.0}, {"pair": "Co–Co", "distance_Å": 7.03, "neighbours": 2, "spins": "parallel", "J_meV": 11.3}, {"pair": "Co–Co", "distance_Å": 7.57, "neighbours": 4, "spins": "parallel", "J_meV": 0.5}]}, "structure": {"cell": {"a": 3.513, "b": 4.108, "c": 6.709}, "sites": [["Ag", "1a", 0, 0, 0], ["Ca", "2t", 0.5, 0.5, 0.2504], ["Co", "1c", 0, 0, 0.5], ["N", "1d", 0.5, 0, 0.5], ["N", "1e", 0, 0.5, 0]], "relaxed_in": "r²SCAN", "starting_structure": "a calculated one from the Open Quantum Materials Database"}, "ground_state": {"method": "r²SCAN", "program": "dft", "energy_above_hull_meV_per_atom": 130, "magnetic_order": "antiferromagnetic"}, "notes_on_the_results": {"notes": ["In this calculation it is an insulator, with a gap of 0.55 eV. That is judged on a k-mesh, between whose points so narrow a gap may close.", "All of one atom's couplings add up to: Co +337 meV. In such a sum each counts as positive where it favours this order. The model fades them out between 7 and 14 Å, and each sum is of the faded ones, though the chief couplings are given whole. In the model, parallel spins lie 302 meV per spin above this order, with the structure held.", "This order isn't quite stable in the model, but cooling it in UppASD finds nothing that is lower by a thousandth of its energy.", "In a classical Monte Carlo (UppASD) it orders at 353 K, against 1310 K in mean field. Its couplings of over a twentieth of the strongest join the spins only into chains. The Monte Carlo's figure then rests on what little holds the order together, and on the shape of the sample that was simulated, so it isn't given as a value. Whether and where the real crystal orders would also depend on quantum fluctuations and on the anisotropy, which is left out.", "Since this order isn't stable in the model, it has no magnons.", "The remaining notes are on the crystal's structure and ground state.", "Without a U, the gap in r²SCAN of a compound with moments on an open d shell can be several times too narrow."]}, "run_times": {"this_property": ["r²SCAN single point (12 atoms, 75 k-points, spin-polarised, light settings): 21 s on 4 vCPUs (Intel Xeon).", "r²SCAN single point with exchange couplings (12 atoms, 189 k-points, spin-polarised): 4.0 min on 16 vCPUs (Intel Xeon).", "UppASD, classical Heisenberg Monte Carlo temperature scan with the model's ground state (2 spins and 108 couplings per cell, supercells of some thousands of spins): 17 s on 16 vCPUs (AMD EPYC).", "Together these used 71 vCPU-minutes."]}}